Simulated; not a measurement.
{"formula": "Ti3GeC2", "space_group": "P6_3/mmc", "property": "relaxed structure and ground state", "method": {"name": "optB86b-vdW", "program": "VASP 6.6.1", "in_general": "The crystal is relaxed with density functional theory in VASP, a plane-wave PAW code, using optB86b-vdW, a nonlocal van der Waals functional, with spin. DFT starts from a learned potential's guess (PET-MAD or PET-OMat) where that lies near the starting structure, and from the starting structure too where the guess goes far. A few collinear magnetic orders are tried wherever a moment survives, and the relaxation keeps the starting symmetry unless such an order lowers it. All this is at 0 K, for perfectly ordered crystals, without zero-point energy, spin–orbit coupling or a Hubbard U. VASP gives the energies, forces and stresses, and our own optimiser moves the atoms and the cell, with the stress corrected for the finite cutoff."}, "values": {"volume_Å3_per_atom": 12.19, "density_g_per_cm3": 5.46, "formation_energy_eV_per_atom": -0.939, "band_gap_eV": 0.0, "magnetic_order": "none"}, "structure": {"cell": {"a": 3.083, "c": 17.762}, "sites": [["Ti", "2a", 0, 0, 0], ["Ti", "4f", "1/3", "2/3", 0.1329], ["Ge", "2b", 0, 0, 0.25], ["C", "4f", "1/3", "2/3", 0.5718]], "relaxed_in": "optB86b-vdW", "starting_structure": "a calculated one from the Materials Project", "before_relaxation": {"space_group": "P6_3/mmc", "cell": {"a": 3.092, "c": 17.814}, "sites": [["Ti", "2a", 0, 0, 0], ["Ti", "4f", "1/3", "2/3", 0.133], ["Ge", "2b", 0, 0, 0.25], ["C", "4f", "1/3", "2/3", 0.572]]}}, "notes_on_the_results": {"notes": ["Relaxed Ti₃GeC₂: space group P6_3/mmc, 12 atoms in the primitive cell, 12.19 Å³ per atom, 5.46 g/cm³", "Neighbours: Ti1 has 6 C at 2.19 Å and 12 Ti (6 at 2.96 and 6 at 3.08 Å) [TiC₆ octahedron]. Ti2 has 3 C at 2.08 Å, 3 Ge at 2.74 Å and 9 Ti (3 at 2.96 and 6 at 3.08 Å). Ge has 6 Ti at 2.74 Å and 6 Ge at 3.08 Å [anticuboctahedron]. C has 6 Ti (3 at 2.08 and 3 at 2.19 Å) [CTi₆ octahedron, angles 87 to 95°].", "Formation energy: −0.939 eV per atom, from ω-Ti (space group P6/mmm; optB86b-vdW puts this form 11 meV per atom lower than hcp Ti), Ge (space group Fd-3m) and graphite (space group P6_3/mmc).", "Magnetism: no moments. No lower state came from starting with parallel spins.", "Band gap (optB86b-vdW): none, so it is a metal. The density of states at the Fermi level, averaged over about 0.1 eV, is 0.30 per eV per atom."]}, "run_times": {"this_calculation": ["VASP, optB86b-vdW single point, 4 runs (12 atoms): from 54 s (36 k-points, spin-polarised, light settings) to 2.1 min (200 k-points, spin-polarised, light settings) on 16 vCPUs, summing to 6.8 min.", "The learned potential PET-OMat, finite-difference Hessian to precondition DFT's relaxation, 2 runs (12 atoms): 7 to 8 s each on 4 vCPUs (Intel Xeon).", "VASP, optB86b-vdW relaxation, 2 runs (12 atoms): 3.1 min (507 k-points, 3 steps) and 7.5 min (200 k-points, 4 steps) on 16 vCPUs.", "VASP, optB86b-vdW single point with band energies (12 atoms, 507 k-points, bands at 90 k-points): 3.8 min on 16 vCPUs (AMD EPYC).", "Together these used 5.7 vCPU-hours."]}}